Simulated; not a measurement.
{"formula": "BaCaS2", "space_group": "R-3m", "property": "phonon spectrum", "method": {"name": "harmonic phonons by finite displacements in r²SCAN+rVV10", "program": "The DFT code for the forces and phonopy 4.13 for the interpolation, with our own scripts for the force constants and sums", "known_error": "In our tests of r²SCAN on insulators without moments, the highest optical frequency at Γ, without any longitudinal shift, was typically 1.3% from the measured one (91 crystals) and the entropy at 298 K 1.2% (62), with nine in ten within about 6 and 4%, but one soft polar mode was 30% too low."}, "notes": ["The force constants are from frozen waves at 8 distinct wavevectors, on a superlattice that is at least 17 Å across.", "The LO–TO splitting is from Born charges and ε∞ found by perturbation theory with r²SCAN.", "The optical frequencies at Γ are without the shift of the longitudinal modes.", "The sums over the modes are given whether or not the crystal survives to each temperature, and leave out anharmonicity and thermal expansion.", "An instability between the calculated wavevectors could be missed, as could a weak one to a uniform strain.", "The Debye temperature is that of a Debye spectrum with the same mean frequency, and can lie far from the usual one, which rests on the sound waves.", "The dispersion's lines are in the reciprocal axes of the conventional cell, and run from Γ up to the wave that doubles the primitive cell. A point with * is interpolated, which is least sure for the lowest branches, and can make a real mode imaginary. At ζ = 0 the longitudinal modes have their shift for that direction.", "Wavevectors q are in the reciprocal axes of the conventional cell.", "The remaining notes are on the crystal's structure and ground state.", "The gap in r²SCAN+rVV10 is typically 20 to 30% too narrow, by our tests."], "structure": {"cell": {"a": 4.254, "c": 21.043}, "sites": [["Ba", "3a", 0, 0, 0], ["Ca", "3b", 0, 0, 0.5], ["S", "6c", 0, 0, 0.2408]], "relaxed_in": "r²SCAN+rVV10", "starting_structure": "a calculated one from the Alexandria database"}, "values": {"has_imaginary_modes": false, "highest_frequency_cm-1": 311, "optical_frequencies_at_gamma_cm-1": [110, 110, 165, 186, 186, 194, 194, 232, 253], "highest_longitudinal_frequency_at_gamma_cm-1": 311, "frequencies_at_zone_boundary_cm-1": {"q = (0, 0, 3/2)": [59, 59, 96, 96, 96, 149, 180, 180, 200, 200, 271, 307], "q = (0, 1/2, 1)": [71, 73, 102, 132, 164, 184, 187, 193, 198, 212, 223, 250], "q = (1/2, 0, 1/2)": [72, 85, 115, 132, 165, 179, 188, 191, 202, 216, 232, 238]}, "dispersion_cm-1": {"(ζ, 0, 0)": {"ζ = 0": [0, 0, 0, 110, 112, 165, 186, 186, 194, 232, 253, 304], "ζ = 3/8*": [69, 81, 108, 128, 161, 176, 180, 195, 201, 213, 221, 265], "ζ = 3/4": [57, 59, 88, 119, 147, 165, 186, 196, 201, 207, 250, 259], "ζ = 9/8*": [52, 58, 81, 102, 118, 159, 180, 190, 199, 202, 264, 294], "ζ = 3/2": [71, 73, 102, 132, 164, 184, 187, 193, 198, 212, 223, 250]}, "(ζ, ζ, 0)": {"ζ = 0": [0, 0, 0, 110, 112, 165, 186, 186, 194, 232, 253, 304], "ζ = 1/6*": [61, 74, 96, 127, 148, 162, 191, 193, 205, 208, 229, 278], "ζ = 1/4": [81, 85, 104, 150, 164, 180, 188, 201, 205, 210, 211, 248], "ζ = 1/3*": [80, 98, 100, 164, 177, 179, 185, 192, 203, 213, 225, 229], "ζ = 1/2": [71, 73, 102, 132, 164, 184, 187, 193, 198, 212, 223, 250]}, "(0, 0, ζ)": {"ζ = 0": [0, 0, 0, 110, 110, 186, 186, 194, 194, 198, 253, 311], "ζ = 3/8*": [20, 20, 30, 108, 108, 184, 184, 192, 196, 196, 257, 310], "ζ = 3/4*": [39, 39, 59, 104, 104, 176, 181, 181, 198, 198, 264, 309], "ζ = 9/8*": [53, 53, 84, 99, 99, 159, 180, 180, 200, 200, 269, 307], "ζ = 3/2": [59, 59, 96, 96, 96, 149, 180, 180, 200, 200, 271, 307]}}, "density_of_states": {"bin_width_cm-1": 20, "percent_of_modes": [0, 1, 2, 11, 7, 6, 5, 4, 10, 22, 16, 6, 5, 3, 1, 0]}, "mean_frequency_cm-1": 165, "mean_frequency_by_element_cm-1": {"Ba": 95, "Ca": 171, "S": 197}, "debye_temperature_of_the_mean_frequency_K": 316, "widest_gap_cm-1": 0, "zero_point_energy_meV_per_atom": 30.6, "vibrational_free_energy_meV_per_atom": {"50 K": 30, "100 K": 26, "200 K": 8, "298 K": -22, "600 K": -156, "1000 K": -394}, "vibrational_entropy_J_per_K_mol_atoms": {"50 K": 3.2, "100 K": 11.1, "200 K": 24.4, "298 K": 33.6, "600 K": 50.5, "1000 K": 63.1}, "isochoric_heat_capacity_J_per_K_mol_atoms": {"50 K": 6.8, "100 K": 15.8, "200 K": 22.0, "298 K": 23.5, "600 K": 24.6, "1000 K": 24.8}, "isochoric_specific_heat_at_298_K_J_per_g_K": 0.39, "mean_on_site_force_constant_N_per_m": {"Ba": 86, "Ca": 74, "S": 77}, "rms_displacement_along_one_axis_at_298_K_Å": {"Ba": 0.094, "Ca": 0.097, "S": 0.096}, "rms_displacement_along_one_axis_at_0_K_Å": {"Ba": 0.039, "Ca": 0.052, "S": 0.054}, "rms_displacement_by_axis_at_298_K_Å": {"Ba": {"c": 0.096, "perpendicular to c": 0.093}, "Ca": {"c": 0.092, "perpendicular to c": 0.099}, "S": {"c": 0.095, "perpendicular to c": 0.096}}}, "ground_state": {"method": "r²SCAN+rVV10", "program": "dft", "energy_above_hull_meV_per_atom": 50, "magnetic_order": "none"}, "notes_on_the_results": {"notes": ["The zone's boundary is listed only where a wave doubles the cell. The softest mode there has 91% of its kinetic energy on Ba, and moves the atoms mostly perpendicular to c. Ba moves furthest.", "The spectrum has no gap wider than 6 cm⁻¹."]}, "run_times": {"this_property": ["r²SCAN+rVV10 single point, 7 runs (4 atoms, 256 k-points): 7 to 14 s each on 4 vCPUs (AMD EPYC), summing to 88 s.", "r²SCAN+rVV10 single point, 27 runs: from 7 s (8 atoms, 128 k-points) to 15 s (16 atoms, 64 k-points) on 16 vCPUs (AMD EPYC), summing to 5.0 min.", "r²SCAN DFPT permittivity and Born charges with their ground state (4 atoms, 196 k-points, further k-points of its own for the field's response): 16 s on 4 vCPUs (AMD EPYC).", "phonopy, phonon spectrum and thermal properties from given force constants (4 atoms): 2 s on 4 vCPUs (Intel Xeon).", "phonopy, phonon density of states from given force constants (4 atoms): 2 s on 4 vCPUs (Intel Xeon).", "phonopy, phonon dispersion from given force constants (4 atoms): 2 s on 4 vCPUs (Intel Xeon).", "Together these used 87 vCPU-minutes."]}}